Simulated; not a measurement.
{"formula": "MoN", "space_group": "P-6m2", "property": "surface energy and work function", "of": {"face": "(1 0 -1 1)", "terminations": ["N, with Mo at 0.31 Å beneath it as cut", "Mo, with N at 0.31 Å beneath it as cut"]}, "method": {"name": "r²SCAN on a slab", "program": "dft", "known_error": "In our r²SCAN tests, work functions were 0.2 eV too low on average and up to 0.7 (37 faces of 16 crystals), and five elements' mean surface energies within 21% of measurement; compounds' are untested."}, "notes": ["The surface stress is rough: in our test on one face of a metal, it went from 0.8 to 1.9 N/m with the mesh and the thickness.", "The cut breaks 27.8 Mo–Mo (2.84 to 2.86 Å) and 27.8 Mo–N (2.18 Å) bonds per nm², for the two new faces together.", "The slab's two sides differ, so its energy and stress are their means, and any pair of numbers is in the order of the terminations.", "The slab is bare and stoichiometric. A learned potential (PET-OMat) chose its cut and starting positions, from which r²SCAN relaxed it, with its middle held. A reconstruction may have been missed, and no other thickness was tried."], "caution": "The crystal's structure or ground state is in some doubt; see the notes after the results.", "values": {"mean_surface_energy_J_per_m2": 1.79, "work_function_eV": [4.23, 3.78], "mean_tensile_surface_stress_averaged_over_directions_N_per_m": 3.9, "outer_atoms_move_out_from_slab_middle_A": [{"N": -0.13}, {"Mo": -0.13}]}, "measured": ["Measured on MoN (phase not stated): work function 5.33 eV (capacitor top electrode material)."], "structure": {"cell": {"a": 2.862, "c": 2.84}, "sites": [["Mo", "1a", 0, 0, 0], ["N", "1d", "1/3", "2/3", 0.5]], "relaxed_in": "r²SCAN", "starting_structure": "a calculated one from the Open Quantum Materials Database", "slab": {"atoms": 16, "thickness_A": 14.9, "surface_cell": {"a": 2.86, "b": 4.03, "gamma": 69.2}}}, "ground_state": {"method": "r²SCAN", "program": "dft", "energy_above_hull_meV_per_atom": 140, "magnetic_order": "none"}, "notes_on_the_results": {"notes": ["The remaining notes are on the crystal's structure and ground state.", "Another structure of this formula, a measured one (COD 1532798) in space group P6_3mc, lies 107 meV per atom below the crystal."]}, "run_times": {"this_property": ["The learned potential PET-OMat, first guess at the structure, which DFT may not use (2 atoms): 9 s on 4 vCPUs (AMD EPYC).", "The learned potential PET-OMat, screening and relaxations of candidate slabs, 3 runs (at most 112 atoms): from 19 s (1 face) to 85 s (12 faces) on 16 vCPUs, summing to 2.1 min.", "r²SCAN relaxation in a fixed cell, 3 runs (cell with vacuum): from 9 s (12 atoms, 169 k-points, 5 steps) to 43 s (24 atoms, 104 k-points, 6 steps) on 16 vCPUs (AMD EPYC), summing to 79 s.", "r²SCAN single point, 4 runs: from 20 s (4 atoms, 4,807 k-points) to 47 s (2 atoms, 12,635 k-points) on 4 vCPUs (AMD EPYC), summing to 1.9 min.", "r²SCAN single point, 2 runs (cell with vacuum): 33 s (16 atoms, 361 k-points) and 36 s (24 atoms, 209 k-points) on 16 vCPUs.", "Together these used 81 vCPU-minutes.", "These runs were for 3 cuts of its faces together."]}}